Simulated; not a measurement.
{"formula": "EuRu2Si2", "space_group": "I4/mmm", "property": "surface energy and work function", "of": {"face": "(1 0 1)", "termination": "half a plane of Eu, with Ru at 0.97 Å beneath it as cut"}, "method": {"name": "r²SCAN on a slab", "program": "dft", "known_error": "In our r²SCAN tests on four faces of Fe and Ni, work functions were 0.25 to 1.0 eV too low, and Fe's mean surface energy matched measurement; other magnets' are untested."}, "notes": ["The slab was started in the crystal's magnetic order, and no other was tried at the face.", "The surface stress is rough: in our test on one face of a metal, it went from 0.8 to 1.9 N/m with the mesh and the thickness.", "The moments are sizes, for each element's outermost atoms, however deep those lie. Each is within a sphere whose radius is about 0.4 of its atom's shortest bond, so a change in that bond at the face changes the value by that alone.", "The cut leaves half of one plane on each side, and a face that ends in a whole plane can have very different values.", "The cut breaks 17.8 Eu–Ru (3.23 Å), 17.8 Eu–Si (3.28 Å), 8.9 Ru–Ru (2.97 Å) and 8.9 Ru–Si (2.37 Å) bonds per nm², for the two new faces together.", "The slab is bare and stoichiometric. A learned potential (PET-OMat) chose its cut and starting positions, from which r²SCAN relaxed it. A reconstruction may have been missed, and no other thickness was tried.", "The remaining notes are on the crystal's structure and ground state.", "r²SCAN puts Eu's filled 4f levels too high, which narrows the gap of a compound of divalent Eu or closes it, and its volume can be 5% too small. It also binds trivalent Eu too weakly, by about 0.6 eV for each Eu atom beyond its usual error, in our test against measurement.", "r²SCAN can choose the wrong magnetic order in a metal."], "structure": {"cell": {"a": 4.206, "c": 9.829}, "sites": [["Eu", "2a", 0, 0, 0], ["Ru", "4d", 0, 0.5, 0.25], ["Si", "4e", 0, 0, 0.3604]], "relaxed_in": "r²SCAN", "starting_structure": "a calculated one from the Materials Project", "slab": {"atoms": 30, "thickness_A": 11.6, "surface_cell": {"a": 4.21, "b": 10.69, "gamma": 90.0}}}, "values": {"surface_energy_J_per_m2": 2.12, "work_function_eV": 3.39, "tensile_surface_stress_averaged_over_directions_N_per_m": 1.6, "outer_atoms_move_out_from_slab_middle_A": {"Eu": -0.18}, "moment_within_spheres_of_topmost_atoms_μB": {"Eu": 6.84}, "their_moment_within_spheres_in_the_crystal_μB": {"Eu": 6.72}}, "ground_state": {"method": "r²SCAN", "program": "dft", "energy_above_hull_meV_per_atom": 0, "magnetic_order": "ferromagnetic"}, "notes_on_the_results": {"notes": ["Another cut of this face gives 2.13 J/m², as the mean of its two sides."]}, "run_times": {"this_property": ["The learned potential PET-OMat, first guess at the structure, which DFT may not use (5 atoms): 10 s on 4 vCPUs (AMD EPYC).", "The learned potential PET-OMat, screening and relaxations of candidate slabs, 3 runs (at most 96 atoms): from 25 s (1 face) to 89 s (12 faces) on 16 vCPUs, summing to 2.5 min.", "r²SCAN relaxation in a fixed cell, 5 runs (spin-polarised, cell with vacuum): from 47 s (15 atoms, 81 k-points, 5 steps) to 1.8 min (30 atoms, 36 k-points, 4 steps) on 16 vCPUs (Intel Xeon), summing to 7.0 min.", "r²SCAN single point, 8 runs (spin-polarised): from 17 s (5 atoms, 2,873 k-points) to 3.8 min (30 atoms, 78 k-points, cell with vacuum) on 16 vCPUs, summing to 14 min.", "r²SCAN single point, 2 runs (5 atoms, 2,366 k-points, spin-polarised): 1.8 to 3.3 min each on 4 vCPUs (Intel Xeon).", "Together these used 6.7 vCPU-hours.", "These runs were for 5 cuts of its faces together."]}}